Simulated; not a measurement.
{"formula": "SrCrTi(PO4)3", "space_group": "R3c", "property": "phonon spectrum", "method": {"name": "harmonic phonons by finite displacements in r²SCAN+U", "program": "Our DFT code for the forces and phonopy 4.13 for the interpolation, with our own scripts for the force constants and sums", "known_error": "In our tests of r²SCAN, 11 of 136 crystals with a measured structure had an imaginary mode, and in 7 crystals whose lowest mode was at 20i to 73i cm⁻¹, VASP's lay within 9 cm⁻¹ of it."}, "notes": ["The force constants are from frozen waves at 4 distinct wavevectors, on a superlattice that is at least 16 Å across.", "The LO–TO splitting is from Born charges and ε∞ found by perturbation theory in our DFT code with PBEsol+U, on the crystal as relaxed in PBEsol+U, with a U of 2.8 eV on Cr, so the longitudinal modes and the highest frequency are less sure than the rest.", "The optical frequencies at Γ are without the shift of the longitudinal modes.", "The zone's boundary is listed only where a wave doubles the cell.", "The dispersion's lines are in the reciprocal axes of the conventional cell, and run from Γ up to the wave that doubles the primitive cell. A point with * is interpolated, which is least sure for the lowest branches, and can make a real mode imaginary. At ζ = 0 the longitudinal modes have their shift for that direction. Only the lowest and the highest modes are listed, and … stands for the rest.", "A negative frequency is an imaginary one.", "Wavevectors q are in the reciprocal axes of the conventional cell.", "The remaining notes are on the crystal's structure and ground state.", "In our tests on oxides, the gap in r²SCAN with a U missed measured ones by 0.5 eV on average, and was about as often too wide as too narrow.", "r²SCAN+U can choose the wrong magnetic order, or give one to a crystal that really has none."], "caution": "Some of these results are doubtful; see the notes after them.", "values": {"has_imaginary_modes": true, "most_imaginary_frequency_cm-1": -47, "most_imaginary_at": "Γ", "highest_frequency_cm-1": 1240, "optical_frequencies_at_gamma_cm-1": [-47, 55, 55, 74, 74, 80, 80, 112, 112, 125, 130, 151, 151, 162, 168, 174, 174, 185, 185, 192, 197, 203, 204, 207, 207, 211, 211, 220, 235, 235, 264, 264, 268, 268, 269, 274, 274, 274, 305, 308, 318, 318, 332, 332, 347, 347, 358, 364, 364, 374, 377, 387, 387, 420, 420, 424, 428, 435, 435, 460, 460, 465, 474, 528, 528, 535, 535, 543, 546, 548, 548, 552, 573, 573, 577, 639, 650, 650, 670, 670, 694, 936, 936, 943, 943, 963, 998, 998, 1015, 1015, 1025, 1056, 1056, 1061, 1061, 1069, 1090, 1094, 1109, 1109, 1116, 1116, 1161, 1200, 1229], "highest_longitudinal_frequency_at_gamma_cm-1": 1240, "frequencies_at_zone_boundary_cm-1": {"q = (0, 1/2, 1)": [-34, 41, 56, 59, 75, 79, 88, 96, 98, 103, 107, 113, 114, 124, 128, 131, 134, 147, 151, 159, 177, 179, 184, 193, 195, 197, 199, 206, 224, 230, 231, 239, 247, 257, 263, 268, 270, 274, 284, 291, 311, 313, 314, 320, 325, 328, 332, 335, 348, 353, 356, 368, 372, 389, 390, 401, 406, 414, 422, 432, 441, 448, 453, 463, 468, 473, 527, 533, 536, 540, 545, 547, 550, 557, 558, 565, 569, 578, 651, 652, 665, 669, 672, 680, 937, 942, 943, 953, 986, 999, 1010, 1012, 1017, 1021, 1054, 1057, 1063, 1065, 1079, 1086, 1107, 1107, 1112, 1114, 1158, 1176, 1224, 1229], "q = (0, 0, 3/2)": [28, 28, 28, 28, 44, 44, 105, 105, 105, 105, 127, 127, 127, 127, 141, 141, 162, 162, 162, 162, 166, 166, 183, 183, 214, 214, 218, 218, 218, 218, 239, 239, 251, 251, 251, 251, 269, 269, 269, 269, 290, 290, 321, 321, 328, 328, 328, 328, 351, 351, 351, 351, 397, 397, 397, 397, 418, 418, 439, 439, 448, 448, 448, 448, 490, 490, 538, 538, 538, 538, 545, 545, 561, 561, 561, 561, 567, 567, 660, 660, 660, 660, 675, 675, 938, 938, 938, 938, 1007, 1007, 1007, 1007, 1016, 1016, 1059, 1059, 1059, 1059, 1075, 1075, 1113, 1113, 1113, 1113, 1161, 1161, 1235, 1235], "q = (1/2, 0, 1/2)": [33, 33, 53, 53, 74, 74, 84, 84, 102, 102, 111, 111, 119, 119, 140, 140, 163, 163, 173, 173, 180, 180, 188, 188, 197, 197, 204, 204, 224, 224, 234, 234, 242, 242, 252, 252, 268, 268, 277, 277, 294, 294, 323, 323, 332, 332, 345, 345, 352, 352, 367, 367, 373, 373, 401, 401, 419, 419, 436, 436, 447, 447, 454, 454, 465, 465, 532, 532, 540, 540, 544, 544, 555, 555, 564, 564, 573, 573, 653, 653, 661, 661, 679, 679, 938, 938, 951, 951, 989, 989, 1013, 1013, 1021, 1021, 1057, 1057, 1064, 1064, 1087, 1087, 1103, 1103, 1113, 1113, 1174, 1174, 1222, 1222]}, "dispersion_cm-1": {"(ζ, 0, 0)": {"ζ = 0": [-47, 0, 0, 0, 55, 56, 74, 74, 80, 91, 112, 112, 125, 130, 151, 151, 162, 168, 174, "…", 1116, 1161, 1185, 1200, 1229], "ζ = 3/4*": [-21, 22, 38, 53, 67, 72, 88, 94, 106, 106, 112, 115, 119, 126, 135, "…", 1113, 1156, 1172, 1227, 1232], "ζ = 3/2": [-34, 41, 56, 59, 75, 79, 88, 96, 98, 103, 107, 113, 114, 124, 128, "…", 1114, 1158, 1176, 1224, 1230]}, "(ζ, ζ, 0)": {"ζ = 0": [-47, 0, 0, 0, 55, 56, 74, 74, 80, 91, 112, 112, 125, 130, 151, 151, 162, 168, 174, "…", 1116, 1161, 1185, 1200, 1229], "ζ = 1/3*": [18, 33, 47, 52, 62, 80, 85, 91, 95, 97, 105, 112, 115, 130, 133, "…", 1113, 1166, 1177, 1219, 1227], "ζ = 1/2": [-34, 41, 56, 59, 75, 79, 88, 96, 98, 103, 107, 113, 114, 124, 128, "…", 1114, 1158, 1176, 1224, 1230]}, "(0, 0, ζ)": {"ζ = 0": [-47, 0, 0, 0, 55, 55, 74, 74, 80, 80, 112, 112, 125, 130, 151, 151, 162, 171, 174, 174, 185, 185, 192, 203, "…", 1116, 1116, 1128, 1161, 1229, 1240], "ζ = 3/4*": [-38, 24, 24, 54, 54, 70, 70, 87, 98, 98, 100, 112, 112, 132, 152, 152, 156, 163, 163, 175, 182, 182, 188, "…", 1116, 1116, 1138, 1168, 1229, 1240], "ζ = 3/2": [28, 28, 28, 28, 44, 44, 105, 105, 105, 105, 127, 127, 127, 127, 141, 141, 162, 162, 162, 162, 166, 166, 183, 183, 214, 214, 218, 218, 218, 218, 239, 239, 251, 251, 251, 251, 269, 269, 269, 269, 290, 290, 321, 321, "…", 1059, 1059, 1059, 1059, 1075, 1075, 1113, 1113, 1113, 1113, 1161, 1161, 1235, 1235]}}, "density_of_states": {"bin_width_cm-1": 100, "percent_of_modes": [8, 15, 14, 13, 10, 11, 6, 0, 0, 5, 10, 6, 2], "percent_imaginary": 0.5}, "mean_frequency_cm-1": null, "zero_point_energy_meV_per_atom": null, "vibrational_entropy_J_per_K_mol_atoms": null, "isochoric_heat_capacity_J_per_K_mol_atoms": null}, "structure": {"cell": {"a": 8.474, "c": 22.562}, "sites": [["Sr", "6a", 0, 0, 0.0002], ["Cr", "6a", 0, 0, 0.1467], ["Ti", "6a", 0, 0, 0.3496], ["P", "18b", 0.0012, 0.2869, 0.2477], ["O", "18b", 0.0343, 0.1936, 0.9076], ["O", "18b", 0.0394, 0.2102, 0.1925], ["O", "18b", 0.1632, 0.464, 0.9707], ["O", "18b", 0.164, 0.4778, 0.2561]], "relaxed_in": "r²SCAN+U (U = 1 eV on Cr and 1.4 eV on Ti)", "starting_structure": "a guess, made by putting other elements into a known structure and scaling its cell"}, "ground_state": {"method": "r²SCAN+U", "program": "our DFT code", "energy_above_hull_meV_per_atom": 2, "magnetic_order": "antiferromagnetic"}, "notes_on_the_results": {"notes": ["There are imaginary modes at 2 of the 4 wavevectors that were calculated. The lowest calculated mode is 47i cm⁻¹ at Γ. It has 99% of its kinetic energy on O, and moves the atoms mostly perpendicular to c. O moves furthest. So the crystal would distort at 0 K, unless zero-point motion prevents it. Heat can make such a structure stable, which harmonic phonons can't show.", "The sums over the modes don't count as values, since they need every mode to be real. With every imaginary mode, which is 0.5% of all, taken as a real one of the same size, the sums over the zone give a mean frequency of 488 cm⁻¹, a zero-point energy of 90.7 meV per atom, and at 298 K an entropy of 17.4 and a heat capacity of 16.3 J/(K·mol of atoms). The lowest gap in the spectrum runs from 492 to 525 cm⁻¹.", "The forces are those of its calculated antiferromagnetic order at 0 K."]}, "run_times": {"this_property": ["Our DFT code, r²SCAN+U single point, 163 runs (spin-polarised): from 34 s (36 atoms, 4×4×4 k-mesh) to 5.2 min (72 atoms, 32 k-points) on 16 vCPUs, summing to 7.1 h.", "Our DFT code, PBEsol+U single point (36 atoms, 25 k-points, spin-polarised): 40 s on 4 vCPUs (Intel Xeon).", "Our DFT code, PBEsol+U single point (36 atoms, 108 k-points, spin-polarised): 26 s on 16 vCPUs (Intel Xeon).", "Our DFT code, PBEsol+U relaxation (36 atoms, 25 k-points, spin-polarised, 7 steps): 45 s on 16 vCPUs (Intel Xeon).", "Our DFT code, PBEsol+U single point with band energies, 2 runs (36 atoms, 108 k-points, spin-polarised): 49 s (bands at 45 k-points) and 99 s (bands at 40 k-points) on 16 vCPUs (Intel Xeon).", "Our DFT code, PBEsol+U DFPT permittivity and Born charges with their ground state (36 atoms, 50 k-points, further k-points of its own for the field's response, spin-polarised): 1.9 min on 16 vCPUs (Intel Xeon).", "phonopy, phonon spectrum and thermal properties from given force constants (36 atoms): 13 s on 4 vCPUs (AMD EPYC).", "phonopy, phonon density of states from given force constants (36 atoms): 4 s on 4 vCPUs (AMD EPYC).", "phonopy, phonon dispersion from given force constants (36 atoms): 3 s on 4 vCPUs (AMD EPYC).", "Together these used 115 vCPU-hours."]}}